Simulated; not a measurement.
{"property": "core-level binding energies and their shifts (XPS)", "surface": "AlN(0001), with OH on three in four of the top Al atoms and H₂O on the rest", "species": "Hf(NMe2)4 (tetrakis(dimethylamido)hafnium), adsorbed whole. Its Hf is bonded to 1 O of the surface. It accepts 3 hydrogen bonds.", "structure_from": "r²SCAN+rVV10 in our DFT code relaxed it, after a search with a learned potential. It's the lowest structure found in which the adsorbate stays whole, but the search also met a lower product of a reaction. In that functional it lies at -1.24 eV from the clean slab and the free adsorbate.", "series": ["Core levels after adsorption of Hf(NMe2)4 on hydroxylated (0001) faces of semiconductors, changing the compound", "Core levels after adsorption of Hf(NMe2)4 on AlN(0001), changing how the surface is ended"], "slab": "The slab was cut from the bulk crystal, with 4 bilayers, and H on three in four of the back's N atoms, which fills its bands. The lowest 2 bilayers and those H are held. The top's arrangement is the lowest in DFT of several that annealing with the learned potential PET-MAD-S proposed. Here its cell has 52 N, 48 Al, 48 H, 12 O, Hf and 8 C in all, on 1.00 nm², which makes 1.00 of the added species per nm². The slab is undoped, so the field of the crystal's spontaneous polarisation isn't screened by carriers. Its lowest empty level lies at its back, which narrows its gap and can take an adsorbate's electron. The clean face is metastable, as a rearranged form of a slab of 132 atoms lies about 2.1 eV lower in r²SCAN+rVV10.", "definition": "A binding energy is the energy that takes one electron out of that atom's core shell, with the other electrons relaxed and the nuclei held, as in the main line of an X-ray photoelectron spectrum (XPS). It counts from the clean face's vacuum level, with the substrate's own lines held where they are on the clean face, as spectra are aligned in practice. A measured spectrum counts from the sample's Fermi level, and so lies several eV lower, so it's the distances between the lines here, the substrate's included, that compare with one. A shift is this line less the other, so that a positive one is a higher binding energy. Its initial-state part is the change in the depth of the shell's Kohn–Sham level without a hole, and its final-state part is the rest, which is negative where the hole is better screened. Satellites, multiplets and vibrations are left out.", "method": "Plane-wave PAW DFT in VASP 6.6.1, in r²SCAN, HSE06 and PBEsol, all on that one structure, with a cutoff of 450 eV, real-space projectors, Gaussian smearing of 0.05 eV, the Γ point, and the Coulomb kernel cut off across the vacuum. The PAW files are N_GW, Al_GW, H, O, Hf_sv_GW and C. Each energy is the difference of two self-consistent total energies, with and without the hole (ΔSCF). The hole is spherical and has no spin, and the rest of the core is frozen. The runs have no spin. The electron leaves the slab. Our own classical correction turns the thin slab, with a hole in every cell, into a thick solid with one hole. It treats the hole as a charge in a layered dielectric (after Komsa and Pasquarello, Phys. Rev. Lett. 110, 095505, 2013), whose permittivity is the slab's own answer to a field in r²SCAN. With a hole the bands' fillings are held, with few or no empty bands, so VASP's warnings of too few bands and of their order are expected. The energy is minimised until a step gains under 3 meV, or for at most 16 steps (twice, if those still gain over 30), in PBEsol from the ground state's orbitals, and then in each other functional from the last one's. That aims at the state which grows out of the ground state, though where the hole pulls an empty level down, electrons can drift into it. Charges are Bader's, from critic2, and count the hole's own. They're only a rough guide to a shift, since a hole makes its atom's basin swell, and the border between two atoms of one element moves easily. So a species' gain of Bader electrons overstates what the hole draws from the slab, most of all where its atom is bonded to the surface. A bond here is a distance within about 0.4 Å of the sum of two covalent radii.", "scale": "The calculation gives only differences, so each functional is made to match one measured line of each element, which no shift depends on: Hf 4f7/2 at 14.2 eV from the Fermi level in hafnium (as given by the X-Ray Data Booklet), with HSE06 made to match r²SCAN on HfCl4 gas instead; N 1s at 405.52 eV in NH3 gas (as given by Jana and Herbert, 2023); C 1s at 290.84 eV in CH4 gas (as given by Wang and Chong, 2025); O 1s at 539.9 eV in H2O gas (as given by Ozaki et al., 2016); Al 2p3/2 at 72.7 eV from the Fermi level in aluminium (as given by Preobrajenski et al., 2021), with HSE06 made to match r²SCAN on AlCl3 gas instead. ", "known_errors": "Our lab check was on OH, water and small molecules on oxides, half of them on TiO₂. r²SCAN missed 14 measured shifts between two lines of one element in one sample by 0.30 eV on average, or 11% of their mean size (HSE06 by 0.31 eV and PBEsol by 0.29 eV), and by 1.1 at most, and had the right sign in 14 of the 14 of 0.2 eV or more. It missed 4 distances between lines of unlike elements by 0.34 eV on average, or 0.16% (HSE06 by 0.26 eV and PBEsol by 0.53 eV), and by 0.5 at most. That met our own marks. It had no case like this one, with such a species on this sort of substrate, so these values' errors may be larger. A transition metal's own line in a compound is less sure: r²SCAN missed 6 measured shifts of Ti, Cr, Fe and Co between gases by 0.45 eV on average, or 18% (HSE06 by 0.30 eV). The scale of Hf and Al is set in a metallic crystal, and carries over to other materials less well. On such scales r²SCAN's binding energies of gases were off from measurements by -0.1 to +0.1 eV for Sn, -1.2 to -0.3 eV for Ti, -1.1 to -0.3 eV for Cr, +0.3 to +0.4 eV for Fe and +0.2 to +0.9 eV for Co (at most 0.3%), and no other element was tested. A distance between such a line and another element's has that error too, and shifts between like compounds should be surer. On the molecules by which we chose the PAW files, r²SCAN's shifts differed on average from those of all-electron PySCF, whose whole core relaxes, by 0.04 eV for Hf (2%; 3 molecules; 0.25 eV in the final-state part alone), 0.04 eV for N (1%; 8 molecules; 0.02 eV in the final-state part alone), 0.05 eV for C (1%; 10 molecules; 0.03 eV in the final-state part alone), 0.03 eV for O (2%; 8 molecules; 0.05 eV in the final-state part alone) and 0.15 eV for Al (6%; 6 molecules; 0.09 eV in the final-state part alone). In tests on a few insulators and semiconductors, a line moved by 0.03 eV on average and 0.16 at most with the holes twice as far apart, at the same coverage (21 holes, in PBEsol); by 0.03 eV on average and 0.10 at most with a thicker slab (9 holes, in PBEsol); by 0.01 eV on average and 0.08 at most with a finer k-mesh (15 holes, in PBEsol); by 0.03 eV on average and 0.13 at most with a cutoff of 600 eV and exact projectors (9 holes, in r²SCAN). Between our thin slabs of one compound, the distance of the substrate's own lines from each other varies by up to about 0.4 eV (0.7 in SrTiO₃). No shift of a surface species from a free molecule was checked against measurements, and such a one also has the error of the face's vacuum level. The lines are for this coverage, and include the field of the species in the other cells. In three PBEsol tests outside metals, a quarter of the coverage moved a line by 0.14 to 0.37 eV, or 14 to 27% of the species' change to the vacuum level. A line also depends on its structure: bonds 0.02 Å shorter moved one molecule's Hf 4f by 0.22 eV.", "substrate": {"about": "Its own lines are of a hole on one atom near the clean slab's middle, which is only 5 Å under its outermost atoms, moved by their initial-state shifts to the mean of that element's atoms there.", "doubt": "This polar slab has a field of its own, which tilted the inner levels by about 0.38 eV a bilayer in a PBEsol test of one ending. That lowers the top's lines against the substrate's own by roughly 0.55 eV, which isn't taken out, and can be most of a shift.", "binding_energy_eV": {"Al 2p3/2": {"r²SCAN": 78.52, "HSE06": 78.49, "PBEsol": 78.33}, "N 1s": {"r²SCAN": 401.79, "HSE06": 401.89, "PBEsol": 401.9}}, "standard_deviation_of_those_atoms'_levels_in_r²SCAN_eV": {"Al": 0.2, "N": 0.04}, "electronic_permittivity_in_the_slab's_middle_in_r²SCAN": 4.3, "change_of_the_vacuum_level_from_the_clean_face's_in_r²SCAN_eV": -0.14}, "lines": [{"line": "Hf 4f7/2", "atom": "Hf1", "which_is": "Hf in Hf(NMe2)4, bonded to 4 N, and to O of the surface", "atoms_like_it_with_itself": 1, "bond_lengths_ang": {"N": [2.06, 2.07, 2.1, 2.11], "surface O": [2.41]}, "height_over_the_clean_face's_outermost_heavy_atom_ang": 2.5, "binding_energy_eV": {"r²SCAN": 20.26, "HSE06": 20.28, "PBEsol": 19.95}, "shifts": [{"from": "free Hf(NMe2)4's Hf bonded to 4 N", "eV": {"r²SCAN": 0.06, "HSE06": 0.09, "PBEsol": 0.03}, "initial-state_part_in_r²SCAN_eV": 0.96, "final-state_part_in_r²SCAN_eV": -0.9}], "in_r²SCAN": {"bader_charge_without_and_with_the_hole_e": [2.39, 2.38], "species'_gain_of_bader_electrons_with_the_hole": 0.15, "correction_for_the_hole's_images_already_included_eV": 3.97}}, {"line": "N 1s", "atom": "N2", "which_is": "N in Hf(NMe2)4, bonded to 2 C and Hf", "atoms_like_it_with_itself": 1, "bond_lengths_ang": {"C": [1.44, 1.45], "Hf": [2.06]}, "height_over_the_clean_face's_outermost_heavy_atom_ang": 4.5, "binding_energy_eV": {"r²SCAN": 402.06, "HSE06": 402.09, "PBEsol": 402.25}, "shifts": [{"from": "the substrate's own line", "eV": {"r²SCAN": 0.27, "HSE06": 0.2, "PBEsol": 0.35}, "initial-state_part_in_r²SCAN_eV": -0.31, "final-state_part_in_r²SCAN_eV": 0.58}, {"from": "free Hf(NMe2)4's N bonded to 2 C and Hf", "eV": {"r²SCAN": -0.9, "HSE06": -0.91, "PBEsol": -0.88}, "initial-state_part_in_r²SCAN_eV": -0.05, "final-state_part_in_r²SCAN_eV": -0.85}], "in_r²SCAN": {"bader_charge_without_and_with_the_hole_e": [-1.3, -1.2], "species'_gain_of_bader_electrons_with_the_hole": 0.13, "correction_for_the_hole's_images_already_included_eV": 4.14}}, {"line": "N 1s", "atom": "N3", "which_is": "N in Hf(NMe2)4, bonded to 2 C and Hf", "atoms_like_it_with_itself": 3, "bond_lengths_ang": {"C": [1.46, 1.46], "Hf": [2.11]}, "hydrogen_bonds": ["accepted from O, 1.79 Å from the H"], "height_over_the_clean_face's_outermost_heavy_atom_ang": 2.4, "binding_energy_eV": {"r²SCAN": 402.58, "HSE06": 402.64, "PBEsol": 402.75}, "shifts": [{"from": "the substrate's own line", "eV": {"r²SCAN": 0.79, "HSE06": 0.74, "PBEsol": 0.85}, "initial-state_part_in_r²SCAN_eV": 0.26, "final-state_part_in_r²SCAN_eV": 0.53}, {"from": "free Hf(NMe2)4's N bonded to 2 C and Hf", "eV": {"r²SCAN": -0.38, "HSE06": -0.36, "PBEsol": -0.38}, "initial-state_part_in_r²SCAN_eV": 0.52, "final-state_part_in_r²SCAN_eV": -0.9}], "in_r²SCAN": {"bader_charge_without_and_with_the_hole_e": [-1.29, -1.2], "species'_gain_of_bader_electrons_with_the_hole": 0.13, "range_of_the_like_atoms'_initial-state_shifts_from_this_one_eV": [-0.13, 0.16], "correction_for_the_hole's_images_already_included_eV": 3.93}}, {"line": "C 1s", "atom": "C4", "which_is": "C in Hf(NMe2)4, bonded to 3 H and N", "atoms_like_it_with_itself": 8, "bond_lengths_ang": {"H": [1.09, 1.1, 1.1], "N": [1.46]}, "height_over_the_clean_face's_outermost_heavy_atom_ang": 2.9, "binding_energy_eV": {"r²SCAN": 290.28, "HSE06": 290.31, "PBEsol": 290.24}, "shifts": [{"from": "free Hf(NMe2)4's C bonded to 3 H and N (the mean of 8 such atoms, at 290.92 eV in r²SCAN, which lie from 290.85 to 290.98)", "eV": {"r²SCAN": -0.64, "HSE06": -0.63, "PBEsol": -0.66}, "initial-state_part_in_r²SCAN_eV": 0.31, "final-state_part_in_r²SCAN_eV": -0.95}], "in_r²SCAN": {"bader_charge_without_and_with_the_hole_e": [0.37, -0.77], "species'_gain_of_bader_electrons_with_the_hole": 0.09, "range_of_the_like_atoms'_initial-state_shifts_from_this_one_eV": [-0.37, 0.11], "correction_for_the_hole's_images_already_included_eV": 3.95}}, {"line": "O 1s", "atom": "O5", "which_is": "surface O bonded to H and Al, and to Hf of the species", "atoms_like_it_with_itself": 1, "bond_lengths_ang": {"H": [1.0], "Al": [1.8], "species Hf": [2.41]}, "hydrogen_bonds": ["donated to O, 1.71 Å from the H"], "height_over_the_clean_face's_outermost_heavy_atom_ang": 0.1, "binding_energy_eV": {"r²SCAN": 536.15, "HSE06": 536.14, "PBEsol": 536.06}, "in_r²SCAN": {"bader_charge_without_and_with_the_hole_e": [-1.51, -0.92], "correction_for_the_hole's_images_already_included_eV": 3.69}}], "agreement_of_the_functionals": {"shifts_whose_sign_they_agree_on": 5, "shifts_whose_sign_they_disagree_on": 0, "other_shifts_within_0.1_eV_of_zero_in_one_or_more": 1, "their_mean_span": "0.07 eV, or 13% of the shifts' mean size"}, "clean_face's_top_atoms'_binding_energies_in_r²SCAN_eV": ["O bonded to H and Al, 0.0 Å deep: 536.32", "N bonded to 4 Al, 2.4 Å deep: 401.63", "O bonded to 2 H and Al, 0.0 Å deep: 538.47"], "structure": {"about": "In Å, with z along the outward normal. The atoms with lines are numbered, and the rest of the species and the slab's nearest atoms follow.", "cell_ang": [[10.752, 0.0, 0.0], [-5.376, 9.311, 0.0], [0.0, 0.0, 28.0]], "atoms": ["Hf1 0.00 0.00 0.00", "N2 -0.06 -0.07 2.06", "N3 1.75 1.18 -0.11", "C4 1.87 2.54 0.41", "O5 0.16 0.00 -2.41", "C -3.20 0.35 0.04", "N -1.86 0.92 -0.08", "C -1.83 2.28 0.45", "H -3.47 0.14 1.09", "H -3.94 1.07 -0.33", "H -3.28 -0.56 -0.54", "H -2.48 2.94 -0.13", "H -0.82 2.70 0.42", "H -2.17 2.33 1.50", "C 1.31 -2.94 0.12", "N 0.15 -2.09 -0.15", "C -1.03 -2.66 0.50", "H 1.11 -3.98 -0.20", "H 2.17 -2.60 -0.46", "H 1.56 -2.97 1.19", "H -0.86 -2.84 1.57", "H -1.33 -3.60 0.03", "H -1.89 -1.98 0.42", "C 2.96 0.44 0.22", "H 1.07 3.18 0.04", "H 2.82 3.00 0.08", "H 1.86 2.56 1.51", "H 2.83 -0.63 0.04", "H 3.81 0.76 -0.39", "H 3.24 0.56 1.28", "C 1.07 -0.61 2.79", "C -1.14 0.19 2.99", "H 1.88 -0.91 2.13", "H 1.49 0.12 3.51", "H 0.78 -1.50 3.38", "H -2.03 0.54 2.49", "H -1.40 -0.72 3.55", "H -0.86 0.95 3.74", "H 1.06 -0.44 -2.34", "H 0.03 -2.84 -1.76", "H 2.34 1.57 -1.75", "Al -0.06 0.05 -4.20", "H -2.26 1.45 -1.81", "H 5.86 0.23 -1.93", "H -2.55 3.49 -2.29", "H 3.30 -0.85 -2.14", "O 2.65 7.48 -2.46", "H 0.34 2.41 -2.08", "O 2.52 -1.31 -2.49", "H 3.55 7.43 -2.11", "O -2.76 1.95 -2.50", "O 2.89 1.87 -2.53", "H 1.44 4.27 -2.28", "O 0.14 3.26 -2.49", "O -0.19 -3.45 -2.52", "H 4.11 2.72 -2.30", "O 5.24 -0.24 -2.50", "H -0.41 -5.10 -2.24", "O -2.56 4.51 -2.48", "H -1.71 4.95 -2.19", "N 1.72 0.08 -4.85", "H 2.23 5.74 -2.24"]}, "run_times": ["the ground state of a slab in VASP, in PBEsol and then r²SCAN and then HSE06, with its answer to a field (169 atoms): 1,507 s on 16 vCPUs (AMD EPYC).", "a core hole of a slab in VASP, in PBEsol and then r²SCAN and then HSE06, 5 runs (169 atoms): 752 to 1,111 s each on 16 vCPUs (AMD EPYC, Intel Xeon)."]}